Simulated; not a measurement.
{"formula": "CaPd(CO3)2", "space_group": "R-3", "property": "refractive index and optical absorption", "method": {"name": "r²SCAN by independent particles, moved to HSE06's gap, without excitons, local fields, phonons or spin–orbit coupling", "program": "dft", "known_error": "We have no test on magnets, and in our tests on 54 other crystals with direct gaps over 1.2 eV, it missed the refractive index measured below the gap by 3% on average."}, "notes": ["In a magnet one shift for all transitions is crude, and those within an ion's own shell, which colour many such crystals, are missing.", "The onsets share the error of HSE06's gap. In our one test on a magnet of a 4d or 5d metal HSE06's gap was about 2 eV wider than the measured one, and in 44 magnetic insulators of 3d metals it missed by 0.7 eV on average.", "The remaining notes are on the crystal's structure and ground state.", "r²SCAN can choose the wrong magnetic order, or give one to a crystal that really has none."], "caution": "The crystal's structure or ground state is in some doubt; see the notes after the results.", "values": {"refractive_index_at_long_wavelengths": 1.83, "electronic_permittivity": 3.36, "refractive_index_at_589_nm": 1.88, "refractive_index_at_589_nm_by_polarisation": {"across c": 1.96, "along c": 1.7}, "birefringence_at_long_wavelengths": 0.234, "birefringence_at_589_nm": 0.259, "abbe_number": 21, "onset_of_direct_absorption_at_1_per_μm_eV": 3.37, "onset_above_band_gap_eV": 0.08, "onset_of_direct_absorption_at_10_per_μm_eV": 4.18, "direct_absorption_at_589_nm_per_μm": 0, "efficiency_of_an_ideal_solar_cell_0.5_μm_thick_by_direct_absorption_percent": 1.1}, "structure": {"cell": {"a": 4.931, "c": 16.272}, "sites": [["Ca", "3a", 0, 0, 0], ["Pd", "3b", 0, 0, 0.5], ["C", "6c", 0, 0, 0.245], ["O", "18f", 0.0064, 0.2638, 0.2461]], "relaxed_in": "r²SCAN", "starting_structure": "a calculated one from the Alexandria database"}, "ground_state": {"method": "r²SCAN", "program": "dft", "energy_above_hull_meV_per_atom": 45, "magnetic_order": "antiferromagnetic", "kind_of_order_is_decided_in_this_method": false}, "notes_on_the_results": {"notes": ["Every transition is moved up by 1.47 eV, which makes the least direct gap 3.30 eV, as in HSE06. That is also its band gap.", "The transition across r²SCAN's least direct gap is weak: its Kane energy 2|p|²/m is 0.01 eV, as a mean over polarisations (0.00 across c and 0.03 along c). No transition at that point up to 3.0 eV higher has a mean Kane energy of 1 eV.", "Some polarisation reaches 1 per μm at 3.30 eV, and at 3.50 eV all of them do, a spread of 0.19 eV. By axis, it is first reached at 3.50 eV across c and 3.30 eV along c. In between, the strongest absorption falls back to 0.85 per μm, at 3.44 eV.", "Up to 10 eV, the mean ε₂, smoothed by 0.1 eV, has 6 peaks, of which the lowest in energy and the most prominent are 3.4 at 4.3 eV, 2.2 at 5.1 eV, 1.3 at 5.7 eV and 2.7 at 6.5 eV.", "The remaining notes are on the crystal's structure and ground state.", "The magnetic order is undecided, since the lowest states are too close to rank with confidence.", "The gap depends on the order: in r²SCAN and on the same k-points, another state, with a net moment of 2.0 μB per formula unit, has a gap that is 0.11 eV narrower.", "Without a U, the gap in r²SCAN of a compound with moments on an open d shell can be several times too narrow."]}, "run_times": {"this_property": ["HSE06 single point with band energies (20 atoms, 49 k-points, bands at 4 k-points, spin-polarised): 49 s on 16 vCPUs (AMD EPYC).", "r²SCAN single point with independent-particle optics (20 atoms, 256 k-points, 145 bands, k·p interpolation between the k-points, spin-polarised): 47 s on 16 vCPUs (AMD EPYC).", "r²SCAN single point with independent-particle optics (20 atoms, 256 k-points, 1 k-point for the optics, 48 empty bands, spin-polarised): 18 s on 16 vCPUs (AMD EPYC).", "Together these used 30 vCPU-minutes."]}}